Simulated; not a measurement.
{"formula": "Sc2VPt9", "space_group": "P4/mmm", "property": "magnetocrystalline anisotropy and orbital moments", "method": {"name": "r²SCAN with spin–orbit coupling, in the projected form, by second variation, summed by tetrahedra", "program": "dft", "known_error": "On 20 ferromagnetic metals in our tests, given their measured structures and orders, it had the measured easy direction for 16 and the anisotropy constant within a factor of two for 10, but another order can reverse its sign. r²SCAN has no unique form for spins that can tilt. On 60 random magnets with small cells, in the DFT code but with smearing, older PAW data and coarser k-meshes, the spin–orbit part in its multicollinear form, which we trust less, differed from the projected form's by a median of 21%, and had the other sign for 6. In the projected form, second variation came within 10% of self-consistent runs for 56 of the 58 of those that had both."}, "notes": ["With so heavy an element, second variation can be a third off a self-consistent result.", "The anisotropy is for 0 K, and includes the dipolar energy. We haven't tested the orbital moments against measurements.", "An element's sites are numbered as they come in the structure.", "The remaining notes are on the crystal's structure and ground state.", "r²SCAN can give a metal moments that are too large, or that the real one lacks, and can choose the wrong order."], "caution": "The crystal's structure or ground state is in some doubt; see the notes after the results.", "structure": {"cell": {"a": 3.943, "c": 11.896}, "sites": [["Sc", "2g", 0, 0, 0.3333], ["V", "1a", 0, 0, 0], ["Pt", "1c", 0.5, 0.5, 0], ["Pt", "2e", 0, 0.5, 0.5], ["Pt", "2h", 0.5, 0.5, 0.3302], ["Pt", "4i", 0, 0.5, 0.1599]], "relaxed_in": "r²SCAN", "starting_structure": "a calculated one from the Alexandria database"}, "values": {"anisotropy_constant_MJ_per_m3": 1.84, "anisotropy_energy_meV_per_magnetic_atom": 2.1, "easy_axis": "c", "direction_is_clear_of_the_k_point_error": true, "spin_magnetisation_T": 0.07, "orbital_moments_μB": {"spins along c": {"V": 0.048, "Pt1": 0.063, "Pt2": 0.005, "Pt3": 0.005, "Pt4": 0.028}, "spins along a": {"V": 0.028, "Pt1": 0.05, "Pt2": 0.005, "Pt3": 0.01, "Pt4": 0.018}}}, "ground_state": {"method": "r²SCAN", "program": "dft", "energy_above_hull_meV_per_atom": 0, "magnetic_order": "ferromagnetic", "kind_of_order_is_decided_in_this_method": false}, "notes_on_the_results": {"notes": ["Spin–orbit coupling is added to the collinear state by second variation. In r²SCAN the spin moments within atomic spheres are V 1.41, Pt1 −0.09, Pt3 −0.04, Pt4 −0.05 μB.", "The easy axis is c. Spins at right angles to it, along a, cost 2.12 meV per magnetic atom more, so K = 1.84 MJ/m³, to within about 0.07 from the k-points and how they are summed.", "In meV per magnetic atom, the energy along a less that along c is made of +2.02 from spin–orbit coupling in second variation with smearing, +0.11 from removing the smearing and −0.01 from the dipolar fields between the atoms (without a sample's shape). Half the change in each element's spin–orbit energy is Sc +0.00, V −0.17, Pt +2.14. That splits what two elements cause together equally between them, and would add up to the first part if second order were exact.", "Orbital moments are means over a site's atoms, projected on orthogonalised (Löwdin) atomic orbitals, in second variation, and positive where parallel to the atom's spin.", "The anisotropy field 2|K|/M would be 71.0 T and the hardness 23.36, but no field, magnetic hardness or energy product is given as a value where μ₀M is under 0.2 T.", "The dipolar part is summed over the spin density of the run without spin–orbit coupling. It leaves out each atom's field on itself, taking an atom to be all the points that lie nearest to it.", "In its projected form, r²SCAN sees the spin density only along the direction that is being tested, so a tilt of the spins away from that direction has no exchange field.", "The finest k-mesh has 1,600 points. The directions' energies are summed on it by tetrahedra, which have no smearing but converge more slowly with the k-mesh. The density, the spin and orbital moments and the elements' shares have a Gaussian smearing of 0.1 eV. The PAW data and the cutoff, of 627 eV, are the defaults of the DFT code.", "The remaining notes are on the crystal's structure and ground state.", "The magnetic order is undecided, since the lowest states are too close to rank with confidence."]}, "run_times": {"this_property": ["r²SCAN single point (12 atoms, 200 k-points, spin-polarised): 34 s on 4 vCPUs (Intel Xeon).", "NumPy and SciPy, dipolar sum over the spin density: 7 s on 4 vCPUs (Intel Xeon).", "r²SCAN single point with force-theorem magnetic anisotropy, continued from the converged state (12 atoms, 200 k-points, 1,600-point k-mesh for the non-self-consistent bands, spin-polarised): 4.7 min on 4 vCPUs (Intel Xeon).", "Together these used 21 vCPU-minutes."]}}